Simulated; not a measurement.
{"fragment": "CH3C(CH3)NH", "formula": "C3H7N", "face": "TaSi₂(10-12)", "about": "Part of a network of reactions for the thermal atomic layer deposition of TaSi2 on itself. The slab was cut from the crystal at rev-vdW-DF2's lattice (a = 4.800, c = 6.586 Å), and is 7.6 Å thick, with its lowest 52% of atoms held and Si outermost. In rev-vdW-DF2 it had the lowest surface energy of 24 endings of 6 low-index faces that aren't polar, each in its smallest cell, at chemical potentials midway between those of the film's equilibria with its two neighbouring solids. In rev-vdW-DF2's tests of this slab with Cl, CO and an adatom, a finer k-mesh than the energies' moved an energy of adsorption by up to 0.009 eV (0.6%), a wider cell (where the site was the same) by 0.01 eV (0.7%), and more held layers by 0.06 eV (3.8%), where the percentages are of those energies' mean size.", "method": "Plane-wave PAW DFT. rev-vdW-DF2 made the structures and vibrations, from starts that learned potentials proposed, and r²SCAN+rVV10, optB88-vdW and RPBE are single points on those structures. optB88-vdW is close kin to rev-vdW-DF2, so their agreement shows little, and RPBE has no dispersion, so it binds large fragments too weakly. A star marks what is adsorbed. Each fragment is alone in its cell on a clean face, where a film that grows is crowded and rough. Energies are electronic, with no zero-point energy unless they say so. The slab is Ta27Si60, with its lowest 45 atoms held, in a cell of 1.53 nm² by 25 Å, with a dipole correction. Its k-mesh is 2×2 shifted for structures and 3×3 shifted for energies, which are extrapolated from a Gaussian smearing of 0.2 eV. Each energy had a search for lower electronic states. rev-vdW-DF2's also tested for a magnet, and the other methods have spin only where it found one. Free molecules and solids were relaxed in rev-vdW-DF2 too, in cells and meshes of their own, and each method has one cutoff for them and the slab. Atoms count as bonded within 1.22 times the sum of their covalent radii plus 0.1 Å, and hollows of different stacking aren't told apart. Wavenumbers are with the slab held still, so by the reduced mass the stretch of a bond to one of its atoms is too low, by up to about half where that atom is much the lighter.", "search": "The learned potential PET-MAD relaxed 112 starts, which were made by docking it at random sites. It then tried 64 changes to the lowest. Another learned potential relaxed 144 more starts. DFT relaxed 4 of the proposed structures.", "known_errors": ["Against 9 binding energies of H, O and small molecules on Ru, Rh and Ir, derived from measurements, the mean absolute error was 0.33 eV (29% of the mean size) in rev-vdW-DF2, 0.49 (43%) in r²SCAN+rVV10, 0.33 (29%) in optB88-vdW and 0.29 (25%) in RPBE. In rev-vdW-DF2, all of them were too strong. RPBE's error is mostly that of NH₃ and two alkanes, which it binds too weakly or not at all. In rev-vdW-DF2, 7 differences between them of over 0.2 eV (0.61 on average) were 25% off, and 100% had the right sign. So rev-vdW-DF2 missed our pass mark (0.2 eV and 25%, with differences under 50% off and 85% right in sign). Trends between faces are barely tested. No measured case had a halogen, a precursor or a large ligand, or was on Mo or a compound.", "A random 75 early fragments were searched again, about three times as hard and from another seed. In rev-vdW-DF2 that found a state over 0.1 eV lower (3% of a mean formation energy) in 6 of them, by at most 0.8 eV. The larger ones among them had had about 50 to 65 starts on PET-MAD, where later ones have 112."], "adsorption_energy_eV": {"reaction": "CH3C(CH3)NH(g) → CH3C(CH3)NH*", "rev-vdW-DF2": -1.77, "r²SCAN+rVV10": -1.88, "optB88-vdW": -1.79, "RPBE": -0.59, "range": "1.29 eV, 86% of their mean size (0.11 eV without RPBE)", "signs": "agree"}, "formation_energy_eV": {"reaction": "3 CH4(g) + NH3(g) → CH3C(CH3)NH* + 4 H2(g)", "rev-vdW-DF2": 1.36, "r²SCAN+rVV10": 1.64, "optB88-vdW": 1.3, "RPBE": 2.89, "range": "1.59 eV, 88% of their mean size (0.34 eV without RPBE)", "signs": "agree"}, "desorption": {"about": "Whole, by detailed balance with an ideal gas, assuming that every collision sticks with no barrier, on 15 sites a nm². It may react sooner. The adsorbate's atoms vibrate harmonically on a rigid slab, with imaginary modes and those under 50 cm⁻¹ raised to that, which understates the entropy of what is loosely bound.", "°C": [200, 300, 400], "rev-vdW-DF2_zero_point_change_on_adsorbing_eV": 0.05, "free_energy_of_adsorption_at_10_Pa_eV": {"rev-vdW-DF2": [-0.3, -0.01, 0.29], "r²SCAN+rVV10": [-0.41, -0.12, 0.18], "optB88-vdW": [-0.32, -0.02, 0.27]}, "log10_rate_constant_per_s": {"rev-vdW-DF2": [0.8, 3.9, 6.1], "r²SCAN+rVV10": [-0.4, 3.0, 5.3], "optB88-vdW": [0.6, 3.8, 6.0], "range": [1.2, 0.9, 0.8]}, "unbound_at_this_structure_or_too_weakly_bound_for_a_rate_in": ["RPBE"]}, "in_rev-vdW-DF2": {"bonded": "C to 1 Si; N to 1 Si and 1 Ta", "bonds_to_the_slab_Å": {"C5–Si(s)": [1.96], "N10–Si(s)": [1.89], "N10–Ta(s)": [2.28]}, "own_bonds_Å": {"C1–C5": 1.53, "C5–C6": 1.53, "C5–N10": 1.5}, "bader_charge_e": -1.29, "bader_charges_e": {"C1": 0.01, "C5": -0.29, "C6": 0.01, "N10": -1.38}, "work_function_eV": {"clean": 4.94, "with_it": 4.49}, "d_band_centre_of_the_bonded_atoms_when_clean_eV": 0.61, "largest_move_of_a_slab_atom_Å": 0.21, "wavenumbers_cm-1": "98 159 182 235 240 257 281 380 438 510 603 755 814 912 919 975 1080 1124 1138 1256 1342 1362 1417 1419 1435 1444 2902 2909 2979 2982 3005 3013 3306", "poses_and_their_eV_above_it_on_the_structures_mesh": [["C to 1 Si; N to 1 Si and 1 Ta", 0.0], ["C to 1 Si; N to 1 Si and 1 Ta", 0.06], ["C to 1 Si; N to 2 Ta", 0.11], ["C to 1 Si; N to 1 Si and 1 Ta", 0.12]], "structure_Å": "C1 0.00 0.00 2.04; H2 -0.84 -0.32 1.42; H3 -0.03 -0.57 2.99; H4 -0.13 1.06 2.29; C5 1.34 -0.24 1.36; C6 2.48 0.13 2.32; H7 3.47 -0.06 1.88; H8 2.42 1.20 2.59; H9 2.39 -0.47 3.24; N10 1.43 -1.67 0.92; H11 1.07 -2.30 1.64; Si(s) 1.55 0.68 -0.36; Ta(s) 0.64 -2.01 -1.19; Si(s) 2.94 -2.47 0.11"}, "run_times": ["a search for a fragment's poses with the learned potential PET-MAD (98 atoms): 635 s on 16 vCPUs (Intel Xeon).", "relaxations with a learned potential, and not DFT (98 atoms): 26 s on one shared H100.", "rev-vdW-DF2 relaxation of a slab, 5 runs (87 to 98 atoms): 36 to 248 s each on 16 vCPUs (AMD EPYC).", "rev-vdW-DF2 single point on a slab, with a search for lower electronic states, 3 runs (87 to 98 atoms): 24 to 398 s each on 16 vCPUs (AMD EPYC).", "r²SCAN+rVV10 single point on a slab, with a search for lower electronic states, 2 runs (87 to 98 atoms): 135 to 242 s each on 16 vCPUs (AMD EPYC).", "optB88-vdW single point on a slab, with a search for lower electronic states, 2 runs (87 to 98 atoms): 43 to 196 s each on 16 vCPUs (AMD EPYC, Intel Xeon).", "RPBE single point on a slab, with a search for lower electronic states, 2 runs (87 to 98 atoms): 48 to 96 s each on 16 vCPUs (AMD EPYC, Intel Xeon).", "rev-vdW-DF2 force constants of an adsorbate by finite differences in the DFT code, 2 runs (98 atoms): 566 to 867 s each on 16 vCPUs (AMD EPYC)."]}